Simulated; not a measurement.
{"formula": "BaYCo2O5", "space_group": "P1", "property": "a calculation that gave no result", "of": {"calculation": "magnetocrystalline anisotropy", "settings": {"functional": "r2SCAN", "self-consistent": false}}, "method": {"name": "magnetocrystalline anisotropy, for the crystal as relaxed in r²SCAN+U (U = 2.3 eV on Co)", "program": "dft"}, "notes": ["The remaining notes are on the crystal's structure and ground state.", "A real form can lie above another if it is made at high pressure or temperature. DFT can also misrank two forms, as r²SCAN puts rutile above anatase, and hcp Co above bcc.", "r²SCAN+U can choose the wrong magnetic order, or give one to a crystal that really has none.", "With a U, an order of the d orbitals can distort a crystal far more than it really does."], "caution": "The crystal's structure or ground state is in some doubt; see the notes after the results.", "structure": {"cell": {"a": 3.903, "b": 7.496, "c": 7.796, "alpha": 89.95, "beta": 89.97, "gamma": 89.89}, "sites": [["Ba", "1a", 0, 0, 0], ["Ba", "1a", 0.0002, 0.0073, 0.4812], ["Y", "1a", 0.9968, 0.509, 0.4912], ["Y", "1a", 0.9981, 0.5087, 0.9909], ["Co", "1a", 0.4921, 0.7408, 0.7401], ["Co", "1a", 0.4979, 0.2564, 0.7413], ["Co", "1a", 0.5003, 0.2772, 0.2392], ["Co", "1a", 0.5017, 0.7428, 0.242], ["O", "1a", 0.496, 0.0104, 0.2414], ["O", "1a", 0.4975, 0.6983, 0.4925], ["O", "1a", 0.4979, 0.3242, 0.497], ["O", "1a", 0.4979, 0.7012, 0.9889], ["O", "1a", 0.4987, 0.327, 0.986], ["O", "1a", 0.5043, 0.0184, 0.7421], ["O", "1a", 0.9965, 0.3211, 0.241], ["O", "1a", 0.9985, 0.3238, 0.7412], ["O", "1a", 0.9979, 0.6949, 0.2409], ["O", "1a", 0.9993, 0.7011, 0.7403]], "relaxed_in": "r²SCAN+U (U = 2.3 eV on Co)", "starting_structure": "a measured one from the Crystallography Open Database"}, "ground_state": {"method": "r²SCAN+U", "program": "dft", "energy_above_hull_meV_per_atom": 33, "magnetic_order": "ferrimagnetic"}, "notes_on_the_results": {"notes": ["The anisotropy is not settled, since the spins' response to spin–orbit coupling comes out unstable. An unstable response may be the method's fault, or the calculated collinear order may be no minimum.", "The remaining notes are on the crystal's structure and ground state.", "The crystal's structure is within 0.1 Å of space group Pm.", "The crystal's relaxation began in space group Pmma with 18 atoms in the primitive cell, and didn't keep that symmetry.", "Another structure of this formula, one from the Materials Project in space group Pmc2_1, lies 6 meV per atom below the crystal.", "The crystal comes out as a metal with its U, which suits insulators: a U favours moments, and an order of charges or orbitals that would open a gap can be missed."]}, "run_times": {"this_calculation": ["r²SCAN single point with force-theorem magnetic anisotropy, stopped by an error, 3 runs (18 atoms, 216 k-points, spin-polarised): 11 to 17 min each on 16 vCPUs (AMD EPYC), summing to 41 min."]}}